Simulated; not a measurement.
{"formula": "BaAl2Si2O8", "space_group": "P2_1/c", "property": "large polarons", "method": {"name": "r²SCAN, by Fröhlich's model and Feynman's solution of it, from the band masses, the Born charges and the vibrations at Γ", "program": "dft", "known_error": "In our tests on six simple semiconductors and halides, the electrons' coupling lay within 20% of the value that follows from measurements in five (listed by Devreese, arXiv:cond-mat/0004497) and was half of it in CuCl (whose measured phonon we took from memory), and holes, edges of d or f bands and compounds of Pb, Bi or Po weren't tested."}, "notes": ["Masses are in electron masses, at the polar phonons' energy from each band edge, and α is the Fröhlich coupling. The model leaves out short-range forces, which can trap a carrier whatever its α.", "Here k is in the reciprocal vectors of the cell that is given.", "The remaining notes are on the crystal's structure and ground state.", "The gap in r²SCAN is typically 20 to 30% too narrow, by our tests."], "caution": "Some of these results are doubtful; see the notes after them.", "structure": {"cell": {"a": 8.588, "b": 9.606, "c": 9.078, "beta": 90.17}, "sites": [["Ba", "4e", 0.249, 0.0887, 0.1028], ["Al", "4e", 0.0724, 0.6932, 0.0638], ["Al", "4e", 0.4306, 0.0785, 0.7246], ["Si", "4e", 0.0628, 0.0834, 0.7321], ["Si", "4e", 0.4409, 0.6988, 0.0684], ["O", "4e", 0.0039, 0.5727, 0.1945], ["O", "4e", 0.0456, 0.6364, 0.6315], ["O", "4e", 0.0502, 0.1849, 0.5905], ["O", "4e", 0.2408, 0.0885, 0.794], ["O", "4e", 0.265, 0.6646, 0.0199], ["O", "4e", 0.4404, 0.1846, 0.57], ["O", "4e", 0.4558, 0.6407, 0.6278], ["O", "4e", 0.4993, 0.5903, 0.1962]], "relaxed_in": "r²SCAN", "starting_structure": "a measured one from the Crystallography Open Database"}, "values": {"electron_frohlich_coupling": 3.01, "electron_polaron_binding_meV": 161, "electron_polaron_mass_m_e": 0.9, "hole_frohlich_coupling": 19.3, "hole_polaron_binding_meV": null, "hole_polaron_mass_m_e": null, "mean_longitudinal_polar_phonon_meV": 51}, "ground_state": {"method": "r²SCAN", "program": "dft", "energy_above_hull_meV_per_atom": 0, "magnetic_order": "none"}, "notes_on_the_results": {"notes": ["ε∞ is 2.52 and ε₀ is 6.43, and 1/ε∞ − 1/ε₀, as a mean over directions, is 0.242. The longitudinal polar modes that screen most lie between 16 and 137 meV. One mean stands for them only roughly.", "Electrons, at Γ: the conductivity mass is 0.48, and α uses ⟨√m⟩² = 0.48. Summed over the polar modes, α is 3.01, and with a mean phonon of 51 meV the length √(ħ/2mω) is 12.5 Å. The polaron is bound by 161 meV, and its mass is 0.90.", "Holes, at the zone-boundary point k = (0.5, 0.5, 0): the conductivity mass is 16, and α uses ⟨√m⟩² = 20, over 2 bands. Summed over the polar modes, α is 19.28, and with a mean phonon of 51 meV the length √(ħ/2mω) is 1.9 Å. The polaron is bound by 2170 meV, and its mass is 78000. With the band's anisotropy, the coupling is taken to add to the polaron's mass as α = 22.64 would in a round band. The bands' mixing, which is left out, would make the polaron heavier. By direction and band, the masses run from about 7.2 to 87 or more, so one mass stands for them only roughly. The polaron's binding and mass count as no value, since so strongly coupled a carrier may well trap itself and hop, which a large polaron's model doesn't describe. At Γ the valence bands are within 0.02 eV of this edge, which a parabola with that conductivity mass wouldn't be, so the holes' values are rough."]}, "run_times": {"this_property": ["r²SCAN DFPT Γ-point phonons, permittivity and Born charges with their ground state (52 atoms, 16 k-points, further k-points of its own for the field's response): 4.2 min on 16 vCPUs (Intel Xeon).", "r²SCAN single point with band energies, 4 runs (52 atoms, 16 k-points): from 31 s (bands at 15 k-points) to 88 s (bands at 105 k-points) on 16 vCPUs (Intel Xeon), summing to 3.9 min.", "Together these used 2.1 vCPU-hours."]}}